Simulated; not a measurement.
{"formula": "KB6", "space_group": "Pm-3m", "property": "optical response and colour of a metal", "method": {"name": "r²SCAN", "program": "dft", "known_error": "In our tests on 21 metals, its reflectance near 633 nm missed the measured one by 4 percentage points in the median, but by 19 to 28 in copper, TiN and AuAl₂, and in an earlier test by 38 in VN."}, "notes": ["The spectrum is that of independent particles, without local fields or spin–orbit coupling. The free electrons' damping isn't calculated, but taken as 0.1 eV. The transitions between bands are smeared by 0.1 eV, and their lifetimes, which would smooth peaks and dips, are left out.", "A reflectance is a flat surface's at normal incidence, and the colour is that of its mirror reflection in daylight. They and ε are means over polarisations. The film is free-standing and has that mean ε, and the sunlight is AM1.5G. The sphere is far smaller than the wavelength, and a value for a range is a mean over photon energy. The dip is the lowest clear local minimum from 390 to 750 nm, and its place is only rough.", "The lowest plasmon is taken as the first energy at which ε₁ rises through zero with an ε₂ under 2, or under 5 if that zero is sharp. The strongest peak of energy loss can lie far higher."], "structure": {"cell": {"a": 4.211}, "sites": [["K", "1a", 0, 0, 0], ["B", "6f", 0.199, 0.5, 0.5]], "relaxed_in": "r²SCAN", "starting_structure": "a calculated one from the Materials Project"}, "values": {"unscreened_plasma_energy_of_free_electrons_eV": 4.57, "lowest_plasmon_eV": 2.11, "interband_onset_eV": 0.36, "width_of_clear_window_above_plasmon_eV": 0.97, "reflectance_percent": {"450 nm": 10, "550 nm": 0, "633 nm": 68, "650 nm": 73}, "permittivity_at_633_nm": {"ε1": -1.2, "ε2": 0.48}, "dip_in_reflectance": {"wavelength_nm": 550, "reflectance_percent": 0}, "interband_ε2": {"0.5 eV": 15, "0.75 eV": 12, "1 eV": 4.2, "1.25 eV": 2.1, "1.5 eV": 1.0, "2 eV": 0.17, "3 eV": 0.25, "5 eV": 3.6}, "plasmonic_quality_−ε1/ε2_at_633_nm": 2.4, "colour_CIELAB": {"L*": 45, "a*": 70, "b*": 15, "C*": 71}, "sunlight_absorbed_by_an_opaque_piece_percent": 42, "daylight_through_a_10_nm_film_percent": 96, "absorption_of_a_small_sphere_in_water_um2_per_um3": {"400 to 700 nm": 11, "700 to 1350 nm": 39}, "mean_interband_ε2_from_800_to_2500_nm": 7.7}, "ground_state": {"method": "r²SCAN", "program": "dft", "energy_above_hull_meV_per_atom": 0, "magnetic_order": "none"}, "notes_on_the_results": {"notes": ["With the transitions between bands, the lowest plasmon lies at 2.11 eV, where the mean ε₁ rises through zero and ε₂, with the free electrons' part, is 0.34.", "Up to 8 eV, the mean ε₂ of the transitions between bands has local peaks of 26 at 0.6 eV and 5.3 at 5.8 eV. It first reaches 1 at 0.36 eV. It stays under 1 from the plasmon up to 3.08 eV, which is a clear window of 0.97 eV.", "Between 0.5 and 5 eV, a small sphere of it in water absorbs with its most prominent peak at 1.72 eV, where its cross-section for each volume is 213 μm² per μm³ and ε is −3.5 + 0.86i. The sphere's plasmon needs ε₁ near −3.5 and a small ε₂."]}, "run_times": {"this_property": ["r²SCAN single point with independent-particle optics (7 atoms, 864 k-points, 26 empty bands): 20 s on 4 vCPUs (AMD EPYC)."]}}